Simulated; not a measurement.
{"material": "monolayer ZrSe₂ on Os(10-10)", "family": "contacts to monolayer semiconductors", "design": {"channel": "ZrSe2", "contact": "Os", "face": "(10-10)"}, "system": "monolayer ZrSe₂ on Os(10-10)", "channel": "ZrSe₂", "contact": "Os", "contact_structure": "hcp", "contact_face": "(10-10)", "method": "One unstrained sheet on a slab of the contact, relaxed in r²SCAN+rVV10 by our DFT code, with 0.1 eV of Gaussian smearing, from a structure that the learned potential PET-MAD had chosen and relaxed. The free sheet's HSE06 band edges, with spin–orbit shifts from r²SCAN in VASP, are placed by the electrostatic potential at the sheet's innermost atoms. The values are the cells' weighted mean.", "check_against_measurements": {"summary": "Against published spectra of 18 monolayers on clean conductors (such as those of Bruix et al.), hole barriers were 0.20 eV off (root mean square, and 0.64 at worst), and the change from one channel to another 0.13 eV off, while three monolayer transistors' electron barriers (Xing et al. and Liu et al.) were 0.16 to 0.63 eV under the calculated ones. The change from one contact to another is much less sure: in those spectra it was 0.23 eV off, no better than predicting no change (0.20), and in devices, mostly of thicker flakes that were calculated as one sheet, it was 0.34 eV off against 0.42, a gain that rests on one laboratory's series, with only 5 of 14 large calculated changes measured at half their size or more. One more measured contact gave no result, as its relaxation didn't settle. A later comparison, with one spectrum each of MoSSe, WSSe, PtTe₂, phosphorene, arsenene and PbI₂ (such as that of Sakano et al.), was worse: their hole barriers were 0.38 eV off (0.73 for phosphorene), and a change of channel 0.41 eV, against 0.73 for predicting none. Beyond those, only the dichalcogenides of Mo and W, PtSe₂, InSe and GaSe were compared. The other properties, the metallic compounds and most of the other contacts weren't.", "properties": {"electron barrier": {"bar": "missed, with an error of 0.23 eV in a change of contact in spectra, against 0.20 for predicting no change, though it met the bar in devices and, over all the spectra, for a change of channel", "least_change_taken_as_resolved": "0.45 eV"}, "hole barrier": {"bar": "missed, with an error of 0.23 eV in a change of contact in spectra, against 0.20 for predicting no change, though it met the bar in devices and, over all the spectra, for a change of channel", "least_change_taken_as_resolved": "0.45 eV"}}, "failed": {"a barrier's change between two contacts, against spectra": "an error in a change of 0.23 eV, against a bar of 0.40 and 0.20 for predicting no change, though it beat that against devices"}}, "limits": "This is an ideal, clean and static contact to an undoped sheet, unlike a metal that is evaporated straight onto one. The free sheet's edges are moved rigidly, which leaves out the contact's screening of the gap and the mixing of their states. Barriers read from transistors can be far lower. Only pure Fe, Co and Ni have spin, and no charge density wave is looked for, though a contact's free top layer can relax into one. The sheet can shift one thin slab's work function by up to about 0.3 eV.", "caution": "Some of these results are doubtful; see the notes after them.", "definitions": "The electron barrier is the sheet's conduction edge less the Fermi level, and the hole barrier the Fermi level less its valence edge. The spacing is between the two facing planes of atoms. The work of separation parts the two without letting either relax.", "free_sheet": {"structure": "1T", "lattice_A": [3.792, 3.792], "ionisation_energy_eV": 6.015, "electron_affinity_eV": 4.972}, "values": {"electron_barrier_eV": 0.362, "hole_barrier_eV": 0.68, "work_function_of_slab_underside_eV": 5.242, "vacuum_level_change_on_adding_sheet_eV": -0.219, "rigid_work_of_separation_J_per_m2": 1.379, "spacing_between_outer_planes_A": 2.289}, "cells": [{"contact_thickness": "8 planes", "contact_strains": [-0.0164, -0.0314], "area_A2": 112.09, "weight": 0.5, "values": {"electron_barrier_eV": 0.358, "hole_barrier_eV": 0.684, "work_function_of_slab_underside_eV": 5.264, "vacuum_level_change_on_adding_sheet_eV": -0.233, "rigid_work_of_separation_J_per_m2": 1.392, "spacing_between_outer_planes_A": 2.302}, "largest_force_eV_per_A": 0.026, "structure_from_learned_potential": {"cell_A": [[-1.896, 9.853, 0.0], [-11.377, 0.0, 0.0], [0.0, 0.0, 27.44]], "symbols": ["Zr", "Se", "Se", "Zr", "Se", "Se", "Zr", "Se", "Se", "Zr", "Se", "Se", "Zr", "Se", "Se", "Zr", "Se", "Se", "Zr", "Se", "Se", "Zr", "Se", "Se", "Zr", "Se", "Se", "Os", "Os", "Os", "Os", "Os", "Os", "Os", "Os", "Os", "Os", "Os", "Os", "Os", "Os", "Os", "Os", "Os", "Os", "Os", "Os", "Os", "Os", "Os", "Os", "Os", "Os", "Os", "Os", "Os", "Os", "Os", "Os", "Os", "Os", "Os", "Os", "Os", "Os", "Os", "Os", "Os", "Os", "Os", "Os", "Os", "Os", "Os", "Os", "Os", "Os", "Os", "Os", "Os", "Os", "Os", "Os", "Os", "Os", "Os", "Os", "Os", "Os", "Os", "Os", "Os", "Os", "Os", "Os", "Os", "Os", "Os", "Os", "Os", "Os", "Os", "Os", "Os", "Os", "Os", "Os"], "positions_A": [[-13.012, 3.344, 18.804], [-12.928, 5.488, 20.388], [-11.129, 4.454, 17.087], [-14.832, 6.599, 18.857], [-14.86, 8.782, 20.425], [-12.964, 7.682, 17.248], [-16.797, 9.838, 18.919], [-16.734, 12.076, 20.409], [-14.972, 10.973, 17.233], [-9.192, 3.238, 18.703], [-9.206, 5.417, 20.32], [-7.218, 4.305, 17.16], [-11.078, 6.634, 18.82], [-11.073, 8.773, 20.412], [-9.087, 7.692, 17.253], [-12.978, 9.846, 18.822], [-12.985, 12.086, 20.308], [-11.046, 10.851, 17.232], [-5.35, 3.325, 18.863], [-5.359, 5.485, 20.44], [-3.515, 4.476, 17.169], [-7.257, 6.472, 18.864], [-7.3, 8.71, 20.421], [-5.413, 7.673, 17.257], [-9.172, 9.907, 18.898], [-9.207, 12.105, 20.382], [-7.25, 10.966, 17.255], [0.008, -0.011, 14.787], [-0.937, 4.911, 14.821], [-2.446, 0.969, 14.851], [-3.417, 5.862, 14.898], [-4.934, 1.949, 14.901], [-5.873, 6.914, 14.894], [-7.383, 3.004, 14.871], [-8.368, 7.894, 14.854], [-9.864, 3.943, 14.843], [-10.813, 8.878, 14.768], [-12.812, 7.368, 14.08], [-11.845, 2.455, 14.064], [-3.883, 8.357, 14.076], [-2.941, 3.421, 14.07], [-6.355, 9.36, 14.076], [-5.4, 4.436, 14.065], [-6.922, 0.513, 14.073], [-7.872, 5.448, 14.07], [-9.373, 1.5, 14.074], [-10.341, 6.409, 14.063], [-12.041, 9.36, 12.516], [-11.092, 4.434, 12.516], [-1.232, 0.493, 12.516], [-2.181, 5.419, 12.516], [-3.698, 1.478, 12.516], [-4.646, 6.404, 12.516], [-6.162, 2.463, 12.516], [-7.111, 7.39, 12.516], [-8.628, 3.448, 12.516], [-9.576, 8.375, 12.516], [-11.566, 6.897, 11.707], [-10.618, 1.97, 11.707], [-2.655, 7.882, 11.707], [-1.706, 2.956, 11.707], [-5.12, 8.867, 11.707], [-4.172, 3.941, 11.707], [-7.585, 9.853, 11.707], [-6.636, 4.926, 11.707], [-8.153, 0.985, 11.707], [-9.102, 5.912, 11.707], [-10.808, 8.867, 10.09], [-9.86, 3.941, 10.09], [0.0, 0.0, 10.09], [-0.948, 4.926, 10.09], [-2.465, 0.985, 10.09], [-3.413, 5.912, 10.09], [-4.93, 1.97, 10.09], [-5.878, 6.897, 10.09], [-7.395, 2.956, 10.09], [-8.343, 7.882, 10.09], [-10.334, 6.404, 9.282], [-9.386, 1.478, 9.282], [-12.799, 7.39, 9.282], [-11.851, 2.463, 9.282], [-3.887, 8.375, 9.282], [-2.939, 3.448, 9.282], [-6.352, 9.36, 9.282], [-5.404, 4.434, 9.282], [-6.921, 0.493, 9.282], [-7.869, 5.419, 9.282], [-9.576, 8.375, 7.71], [-8.628, 3.448, 7.71], [-12.041, 9.36, 7.71], [-11.092, 4.434, 7.71], [-1.232, 0.493, 7.71], [-2.181, 5.419, 7.71], [-3.698, 1.478, 7.71], [-4.646, 6.404, 7.71], [-6.162, 2.463, 7.71], [-7.111, 7.39, 7.71], [-9.102, 5.912, 7.0], [-8.153, 0.985, 7.0], [-11.566, 6.897, 7.0], [-10.618, 1.97, 7.0], [-2.655, 7.882, 7.0], [-1.706, 2.956, 7.0], [-5.12, 8.867, 7.0], [-4.172, 3.941, 7.0], [-7.585, 9.853, 7.0], [-6.636, 4.926, 7.0]]}, "structure_after_dft": {"cell_A": [[-1.896, 9.853, 0.0], [-11.377, 0.0, 0.0], [0.0, 0.0, 27.44]], "symbols": ["Zr", "Se", "Se", "Zr", "Se", "Se", "Zr", "Se", "Se", "Zr", "Se", "Se", "Zr", "Se", "Se", "Zr", "Se", "Se", "Zr", "Se", "Se", "Zr", "Se", "Se", "Zr", "Se", "Se", "Os", "Os", "Os", "Os", "Os", "Os", "Os", "Os", "Os", "Os", "Os", "Os", "Os", "Os", "Os", "Os", "Os", "Os", "Os", "Os", "Os", "Os", "Os", "Os", "Os", "Os", "Os", "Os", "Os", "Os", "Os", "Os", "Os", "Os", "Os", "Os", "Os", "Os", "Os", "Os", "Os", "Os", "Os", "Os", "Os", "Os", "Os", "Os", "Os", "Os", "Os", "Os", "Os", "Os", "Os", "Os", "Os", "Os", "Os", "Os", "Os", "Os", "Os", "Os", "Os", "Os", "Os", "Os", "Os", "Os", "Os", "Os", "Os", "Os", "Os", "Os", "Os", "Os", "Os", "Os"], "positions_A": [[-12.819, 3.142, 18.795], [-12.758, 5.264, 20.414], [-11.101, 4.424, 17.048], [-14.659, 6.411, 18.89], [-14.674, 8.609, 20.421], [-12.801, 7.442, 17.278], [-16.565, 9.648, 18.849], [-16.52, 11.878, 20.374], [-14.709, 10.776, 17.13], [-8.981, 3.018, 18.041], [-9.026, 5.05, 20.111], [-6.865, 4.242, 17.089], [-10.906, 6.459, 18.916], [-10.891, 8.631, 20.423], [-8.92, 7.442, 17.28], [-12.809, 9.629, 18.795], [-12.637, 11.959, 20.023], [-10.817, 10.328, 17.071], [-5.145, 3.083, 18.84], [-5.197, 5.243, 20.432], [-3.32, 4.33, 17.187], [-7.084, 6.302, 18.903], [-7.066, 8.532, 20.417], [-5.236, 7.482, 17.265], [-8.931, 9.665, 18.908], [-9.158, 11.953, 20.112], [-7.053, 10.772, 17.232], [-0.029, -0.008, 14.831], [-0.921, 4.911, 14.817], [-2.465, 0.973, 14.828], [-3.409, 5.84, 14.91], [-4.939, 1.928, 14.896], [-5.865, 6.902, 14.886], [-7.387, 2.999, 14.936], [-8.361, 7.879, 14.879], [-9.85, 3.935, 14.892], [-10.803, 8.937, 14.864], [-12.794, 7.382, 14.146], [-11.842, 2.464, 14.09], [-3.873, 8.344, 14.108], [-2.939, 3.42, 14.107], [-6.351, 9.341, 14.102], [-5.396, 4.429, 14.094], [-6.919, 0.506, 14.093], [-7.877, 5.436, 14.098], [-9.382, 1.512, 14.104], [-10.346, 6.431, 14.097], [-12.041, 9.36, 12.544], [-11.092, 4.434, 12.544], [-1.232, 0.493, 12.544], [-2.181, 5.419, 12.544], [-3.698, 1.478, 12.544], [-4.646, 6.404, 12.544], [-6.162, 2.463, 12.544], [-7.111, 7.39, 12.544], [-8.628, 3.448, 12.544], [-9.576, 8.375, 12.544], [-11.566, 6.897, 11.741], [-10.618, 1.97, 11.741], [-2.655, 7.882, 11.741], [-1.706, 2.956, 11.741], [-5.12, 8.867, 11.741], [-4.172, 3.941, 11.741], [-7.585, 9.853, 11.741], [-6.636, 4.926, 11.741], [-8.153, 0.985, 11.741], [-9.102, 5.912, 11.741], [-10.808, 8.867, 10.113], [-9.86, 3.941, 10.113], [0.0, 0.0, 10.113], [-0.948, 4.926, 10.113], [-2.465, 0.985, 10.113], [-3.413, 5.912, 10.113], [-4.93, 1.97, 10.113], [-5.878, 6.897, 10.113], [-7.395, 2.956, 10.113], [-8.343, 7.882, 10.113], [-10.334, 6.404, 9.31], [-9.386, 1.478, 9.31], [-12.799, 7.39, 9.31], [-11.851, 2.463, 9.31], [-3.887, 8.375, 9.31], [-2.939, 3.448, 9.31], [-6.352, 9.36, 9.31], [-5.404, 4.434, 9.31], [-6.921, 0.493, 9.31], [-7.869, 5.419, 9.31], [-9.576, 8.375, 7.724], [-8.628, 3.448, 7.724], [-12.041, 9.36, 7.724], [-11.092, 4.434, 7.724], [-1.232, 0.493, 7.724], [-2.181, 5.419, 7.724], [-3.698, 1.478, 7.724], [-4.646, 6.404, 7.724], [-6.162, 2.463, 7.724], [-7.111, 7.39, 7.724], [-9.102, 5.912, 7.003], [-8.153, 0.985, 7.003], [-11.566, 6.897, 7.003], [-10.618, 1.97, 7.003], [-2.655, 7.882, 7.003], [-1.706, 2.956, 7.003], [-5.12, 8.867, 7.003], [-4.172, 3.941, 7.003], [-7.585, 9.853, 7.003], [-6.636, 4.926, 7.003]]}}, {"contact_thickness": "10 planes", "contact_strains": [-0.0164, -0.0314], "area_A2": 112.09, "weight": 0.5, "values": {"electron_barrier_eV": 0.366, "hole_barrier_eV": 0.676, "work_function_of_slab_underside_eV": 5.22, "vacuum_level_change_on_adding_sheet_eV": -0.205, "rigid_work_of_separation_J_per_m2": 1.367, "spacing_between_outer_planes_A": 2.276}, "largest_force_eV_per_A": 0.032, "structure_from_learned_potential": {"cell_A": [[-1.896, 9.853, 0.0], [-11.377, 0.0, 0.0], [0.0, 0.0, 29.846]], "symbols": ["Zr", "Se", "Se", "Zr", "Se", "Se", "Zr", "Se", "Se", "Zr", "Se", "Se", "Zr", "Se", "Se", "Zr", "Se", "Se", "Zr", "Se", "Se", "Zr", "Se", "Se", "Zr", "Se", "Se", "Os", "Os", "Os", "Os", "Os", "Os", "Os", "Os", "Os", "Os", "Os", "Os", "Os", "Os", "Os", "Os", "Os", "Os", "Os", "Os", "Os", "Os", "Os", "Os", "Os", "Os", "Os", "Os", "Os", "Os", "Os", "Os", "Os", "Os", "Os", "Os", "Os", "Os", "Os", "Os", "Os", "Os", "Os", "Os", "Os", "Os", "Os", "Os", "Os", "Os", "Os", "Os", "Os", "Os", "Os", "Os", "Os", "Os", "Os", "Os", "Os", "Os", "Os", "Os", "Os", "Os", "Os", "Os", "Os", "Os", "Os", "Os", "Os", "Os", "Os", "Os", "Os", "Os", "Os", "Os", "Os", "Os", "Os", "Os", "Os", "Os", "Os", "Os", "Os", "Os", "Os", "Os", "Os", "Os", "Os", "Os", "Os", "Os", "Os", "Os"], "positions_A": [[-13.161, 6.958, 21.306], [-13.187, 9.152, 22.798], [-11.235, 8.017, 19.665], [-15.073, 10.142, 21.132], [-15.086, 12.328, 22.733], [-13.106, 11.202, 19.572], [-16.959, 13.538, 21.227], [-16.957, 15.677, 22.818], [-14.969, 14.596, 19.66], [-9.408, 6.89, 21.334], [-9.341, 9.131, 22.818], [-7.584, 8.026, 19.644], [-11.231, 10.229, 21.273], [-11.239, 12.39, 22.846], [-9.398, 11.381, 19.578], [-13.136, 13.372, 21.267], [-13.184, 15.611, 22.827], [-11.294, 14.581, 19.665], [-5.589, 6.902, 21.231], [-5.6, 9.137, 22.724], [-3.657, 7.912, 19.645], [-7.514, 10.253, 21.212], [-7.434, 12.396, 22.794], [-5.628, 11.356, 19.498], [-9.337, 13.508, 21.264], [-9.365, 15.687, 22.835], [-7.468, 14.591, 19.654], [0.011, 0.049, 17.279], [-0.974, 4.939, 17.264], [-2.47, 0.988, 17.25], [-3.418, 5.922, 17.177], [-4.919, 1.955, 17.231], [-5.87, 6.886, 17.198], [-7.399, 2.907, 17.308], [-8.324, 7.866, 17.262], [-9.855, 3.959, 17.305], [-10.812, 8.846, 17.311], [-12.801, 7.41, 16.481], [-11.855, 2.493, 16.477], [-3.874, 8.397, 16.482], [-2.946, 3.454, 16.47], [-6.346, 9.352, 16.472], [-5.417, 4.411, 16.487], [-6.923, 0.465, 16.477], [-7.865, 5.402, 16.484], [-9.382, 1.481, 16.473], [-10.338, 6.405, 16.483], [-12.041, 9.36, 14.927], [-11.092, 4.434, 14.927], [-1.232, 0.493, 14.927], [-2.181, 5.419, 14.927], [-3.698, 1.478, 14.927], [-4.646, 6.404, 14.927], [-6.162, 2.463, 14.927], [-7.111, 7.39, 14.927], [-8.628, 3.448, 14.927], [-9.576, 8.375, 14.927], [-11.566, 6.897, 14.113], [-10.618, 1.97, 14.113], [-2.655, 7.882, 14.113], [-1.706, 2.956, 14.113], [-5.12, 8.867, 14.113], [-4.172, 3.941, 14.113], [-7.585, 9.853, 14.113], [-6.636, 4.926, 14.113], [-8.153, 0.985, 14.113], [-9.102, 5.912, 14.113], [-10.808, 8.867, 12.509], [-9.86, 3.941, 12.509], [0.0, 0.0, 12.509], [-0.948, 4.926, 12.509], [-2.465, 0.985, 12.509], [-3.413, 5.912, 12.509], [-4.93, 1.97, 12.509], [-5.878, 6.897, 12.509], [-7.395, 2.956, 12.509], [-8.343, 7.882, 12.509], [-10.334, 6.404, 11.699], [-9.386, 1.478, 11.699], [-12.799, 7.39, 11.699], [-11.851, 2.463, 11.699], [-3.887, 8.375, 11.699], [-2.939, 3.448, 11.699], [-6.352, 9.36, 11.699], [-5.404, 4.434, 11.699], [-6.921, 0.493, 11.699], [-7.869, 5.419, 11.699], [-9.576, 8.375, 10.093], [-8.628, 3.448, 10.093], [-12.041, 9.36, 10.093], [-11.092, 4.434, 10.093], [-1.232, 0.493, 10.093], [-2.181, 5.419, 10.093], [-3.698, 1.478, 10.093], [-4.646, 6.404, 10.093], [-6.162, 2.463, 10.093], [-7.111, 7.39, 10.093], [-9.102, 5.912, 9.282], [-8.153, 0.985, 9.282], [-11.566, 6.897, 9.282], [-10.618, 1.97, 9.282], [-2.655, 7.882, 9.282], [-1.706, 2.956, 9.282], [-5.12, 8.867, 9.282], [-4.172, 3.941, 9.282], [-7.585, 9.853, 9.282], [-6.636, 4.926, 9.282], [-8.343, 7.882, 7.711], [-7.395, 2.956, 7.711], [-10.808, 8.867, 7.711], [-9.86, 3.941, 7.711], [0.0, 0.0, 7.711], [-0.948, 4.926, 7.711], [-2.465, 0.985, 7.711], [-3.413, 5.912, 7.711], [-4.93, 1.97, 7.711], [-5.878, 6.897, 7.711], [-7.869, 5.419, 7.0], [-6.921, 0.493, 7.0], [-10.334, 6.404, 7.0], [-9.386, 1.478, 7.0], [-12.799, 7.39, 7.0], [-11.851, 2.463, 7.0], [-3.887, 8.375, 7.0], [-2.939, 3.448, 7.0], [-6.352, 9.36, 7.0], [-5.404, 4.434, 7.0]]}, "structure_after_dft": {"cell_A": [[-1.896, 9.853, 0.0], [-11.377, 0.0, 0.0], [0.0, 0.0, 29.846]], "symbols": ["Zr", "Se", "Se", "Zr", "Se", "Se", "Zr", "Se", "Se", "Zr", "Se", "Se", "Zr", "Se", "Se", "Zr", "Se", "Se", "Zr", "Se", "Se", "Zr", "Se", "Se", "Zr", "Se", "Se", "Os", "Os", "Os", "Os", "Os", "Os", "Os", "Os", "Os", "Os", "Os", "Os", "Os", "Os", "Os", "Os", "Os", "Os", "Os", "Os", "Os", "Os", "Os", "Os", "Os", "Os", "Os", "Os", "Os", "Os", "Os", "Os", "Os", "Os", "Os", "Os", "Os", "Os", "Os", "Os", "Os", "Os", "Os", "Os", "Os", "Os", "Os", "Os", "Os", "Os", "Os", "Os", "Os", "Os", "Os", "Os", "Os", "Os", "Os", "Os", "Os", "Os", "Os", "Os", "Os", "Os", "Os", "Os", "Os", "Os", "Os", "Os", "Os", "Os", "Os", "Os", "Os", "Os", "Os", "Os", "Os", "Os", "Os", "Os", "Os", "Os", "Os", "Os", "Os", "Os", "Os", "Os", "Os", "Os", "Os", "Os", "Os", "Os", "Os", "Os"], "positions_A": [[-12.876, 6.719, 21.292], [-13.124, 9.008, 22.488], [-11.01, 7.828, 19.621], [-14.84, 9.94, 20.394], [-14.866, 11.954, 22.484], [-12.696, 11.139, 19.466], [-16.76, 13.372, 21.315], [-16.736, 15.541, 22.816], [-14.783, 14.338, 19.67], [-9.13, 6.703, 21.22], [-9.094, 8.925, 22.759], [-7.263, 7.838, 19.506], [-10.997, 9.985, 21.243], [-11.051, 12.152, 22.815], [-9.176, 11.245, 19.583], [-12.929, 13.211, 21.274], [-12.904, 15.436, 22.792], [-11.068, 14.394, 19.642], [-5.381, 6.687, 21.192], [-5.207, 9.022, 22.399], [-3.386, 7.38, 19.458], [-7.3, 10.054, 21.185], [-7.229, 12.169, 22.811], [-5.594, 11.339, 19.436], [-9.128, 13.325, 21.293], [-9.145, 15.523, 22.814], [-7.273, 14.35, 19.67], [0.011, 0.034, 17.344], [-0.963, 4.93, 17.285], [-2.448, 0.976, 17.313], [-3.414, 5.972, 17.278], [-4.904, 1.956, 17.224], [-5.909, 6.888, 17.246], [-7.384, 2.886, 17.333], [-8.348, 7.865, 17.236], [-9.85, 3.937, 17.294], [-10.811, 8.831, 17.297], [-12.796, 7.401, 16.49], [-11.86, 2.479, 16.496], [-3.881, 8.408, 16.505], [-2.946, 3.474, 16.493], [-6.341, 9.362, 16.488], [-5.401, 4.427, 16.535], [-6.918, 0.468, 16.504], [-7.857, 5.389, 16.505], [-9.375, 1.475, 16.493], [-10.334, 6.386, 16.499], [-12.041, 9.36, 14.94], [-11.092, 4.434, 14.94], [-1.232, 0.493, 14.94], [-2.181, 5.419, 14.94], [-3.698, 1.478, 14.94], [-4.646, 6.404, 14.94], [-6.162, 2.463, 14.94], [-7.111, 7.39, 14.94], [-8.628, 3.448, 14.94], [-9.576, 8.375, 14.94], [-11.566, 6.897, 14.145], [-10.618, 1.97, 14.145], [-2.655, 7.882, 14.145], [-1.706, 2.956, 14.145], [-5.12, 8.867, 14.145], [-4.172, 3.941, 14.145], [-7.585, 9.853, 14.145], [-6.636, 4.926, 14.145], [-8.153, 0.985, 14.145], [-9.102, 5.912, 14.145], [-10.808, 8.867, 12.536], [-9.86, 3.941, 12.536], [0.0, 0.0, 12.536], [-0.948, 4.926, 12.536], [-2.465, 0.985, 12.536], [-3.413, 5.912, 12.536], [-4.93, 1.97, 12.536], [-5.878, 6.897, 12.536], [-7.395, 2.956, 12.536], [-8.343, 7.882, 12.536], [-10.334, 6.404, 11.722], [-9.386, 1.478, 11.722], [-12.799, 7.39, 11.722], [-11.851, 2.463, 11.722], [-3.887, 8.375, 11.722], [-2.939, 3.448, 11.722], [-6.352, 9.36, 11.722], [-5.404, 4.434, 11.722], [-6.921, 0.493, 11.722], [-7.869, 5.419, 11.722], [-9.576, 8.375, 10.129], [-8.628, 3.448, 10.129], [-12.041, 9.36, 10.129], [-11.092, 4.434, 10.129], [-1.232, 0.493, 10.129], [-2.181, 5.419, 10.129], [-3.698, 1.478, 10.129], [-4.646, 6.404, 10.129], [-6.162, 2.463, 10.129], [-7.111, 7.39, 10.129], [-9.102, 5.912, 9.325], [-8.153, 0.985, 9.325], [-11.566, 6.897, 9.325], [-10.618, 1.97, 9.325], [-2.655, 7.882, 9.325], [-1.706, 2.956, 9.325], [-5.12, 8.867, 9.325], [-4.172, 3.941, 9.325], [-7.585, 9.853, 9.325], [-6.636, 4.926, 9.325], [-8.343, 7.882, 7.732], [-7.395, 2.956, 7.732], [-10.808, 8.867, 7.732], [-9.86, 3.941, 7.732], [0.0, 0.0, 7.732], [-0.948, 4.926, 7.732], [-2.465, 0.985, 7.732], [-3.413, 5.912, 7.732], [-4.93, 1.97, 7.732], [-5.878, 6.897, 7.732], [-7.869, 5.419, 7.009], [-6.921, 0.493, 7.009], [-10.334, 6.404, 7.009], [-9.386, 1.478, 7.009], [-12.799, 7.39, 7.009], [-11.851, 2.463, 7.009], [-3.887, 8.375, 7.009], [-2.939, 3.448, 7.009], [-6.352, 9.36, 7.009], [-5.404, 4.434, 7.009]]}}], "notes_on_the_results": {"notes": ["the sheet is chemically bound, by over 1 J/m², so mixed states may lie in its gap, and the barriers only say where the free sheet's edges would lie"]}, "run_times": ["starting structure from the learned potential PET-MAD, 2 runs (107 to 127 atoms): 64 to 110 s each on 16 vCPUs (AMD EPYC, Intel Xeon).", "r²SCAN+rVV10 relaxation in our DFT code, 2 runs (107 to 127 atoms): 1,288 to 1,696 s each on 60 vCPUs (Intel Xeon).", "r²SCAN+rVV10 single point in our DFT code, 2 runs (107 to 127 atoms): 240 to 367 s each on 60 vCPUs (Intel Xeon).", "r²SCAN+rVV10 single points on the whole and its two parts in our DFT code, 2 runs (107 to 127 atoms): 149 to 159 s each on 60 vCPUs (AMD EPYC, Intel Xeon)."]}